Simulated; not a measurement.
{"step": "CH2C(O)CHC(C)O* + O* → CHC(O)CHC(C)O* + OH*", "face": "Rh(211)", "about": "Part of a network of reactions for the thermal atomic layer deposition of Rh on itself. The slab was cut from the crystal at rev-vdW-DF2's lattice (a = 3.811 Å), and is 8.4 Å thick, with its lowest 50% of atoms held. It has (111) terraces three atoms wide, between (100) steps. In rev-vdW-DF2's tests of this slab with Cl, CO and an adatom, a finer k-mesh than the energies' moved an energy of adsorption by up to 0.02 eV (1.3%), a wider cell (where the site was the same) by 0.006 eV (0.4%), and more held layers by 0.03 eV (1.7%), where the percentages are of those energies' mean size. The clean slab has no moment in rev-vdW-DF2, but r²SCAN+rVV10 has a magnetic state that is 2 meV an atom lower, which isn't used.", "method": "Plane-wave PAW DFT in our DFT code. rev-vdW-DF2 made the structures and vibrations, from starts that learned potentials proposed, and r²SCAN+rVV10, optB88-vdW and RPBE are single points on those structures. optB88-vdW is close kin to rev-vdW-DF2, so their agreement shows little, and RPBE has no dispersion, so it binds large fragments too weakly. A star marks what is adsorbed. Each fragment is alone in its cell on a clean face, where a film that grows is crowded and rough. Energies are electronic, with no zero-point energy unless they say so. The slab is Rh72, with its lowest 36 atoms held, in a cell of 1.07 nm² by 25 Å, with a dipole correction. Its k-mesh is 2×2 shifted for structures and 3×3 for energies, which are extrapolated from a Gaussian smearing of 0.2 eV. Each energy had a search for lower electronic states. rev-vdW-DF2's also tested for a magnet, and the other methods have spin only where it found one. Wavenumbers are with the slab held still, so by the reduced mass the stretch of a bond to one of its atoms is too low, by up to about half where that atom is much the lighter. Reactants and products are each at their lowest found, and apart, from runs that aren't among those timed here. Atoms count as bonded within 1.22 times the sum of their covalent radii plus 0.1 Å, and hollows of different stacking aren't told apart.", "search": "The learned potential PET-MAD began 18 scans and 40 guesses with the bonds half made, and refined the lowest, which it also tried at 24 other places. Another learned potential climbed from 32 copies of the lowest tops. DFT tried 3 of the lowest paths, and a lower one may exist. Moves between sites and conformers are taken to be faster than the step. One calculator jumped between all these structures, which is the likely cause of any warning on its trajectory's energy.", "known_errors": ["Against 15 barriers of small molecules on Ru, Rh, Ir and NiAl, derived from measurements (three are those of functionals that match molecular beams, one of them RPBE), the mean absolute error was 0.41 eV (46% of the mean size) in rev-vdW-DF2, 0.50 (55%) in r²SCAN+rVV10, 0.35 (39%) in optB88-vdW and 0.16 (18%) in RPBE. On average rev-vdW-DF2 put the 7 from the gas 0.56 eV (77%) too low, the 5 splittings on the surface 0.29 eV (31%) too low and the 3 recombinations 0.28 eV (22%) too high. In rev-vdW-DF2, 29 differences between them of over 0.2 eV (0.87 on average) were 58% off, and 86% had the right sign. So rev-vdW-DF2 missed our pass mark (0.2 eV and 25%, with differences under 50% off and 85% right in sign). RPBE met it. Trends between faces are barely tested. No measured case had a halogen, a precursor or a large ligand, or was on Mo or a silicide.", "A random 162 steps were searched again on PET-MAD alone, about three times as hard and from another seed. In rev-vdW-DF2 its top was over 0.1 eV lower (about 14% of a typical barrier) in 24, and that much higher in 11. Only 10 of the lower ones were converged saddles that lead to the products, and those were at most 0.5 eV lower.", "As a test of the program alone, VASP made r²SCAN+rVV10 single points on the same structures for 1099 steps of smaller fragments without spin. Its barriers differed from our DFT code's by a mean 0.004 eV (0.6% of their mean size), and by at most 0.03."], "outcome": "The top is a saddle that was converged on DFT's forces, with a negative curvature along its mode. DFT relaxations from its two sides gave the structures before and after it. Those could stop at 0.05 eV/Å, so either may be a shelf and no true minimum.", "top_above_the_reactants_eV": {"rev-vdW-DF2": 1.75, "r²SCAN+rVV10": 1.77, "optB88-vdW": 1.83, "RPBE": 2.0, "range": "0.25 eV, 14% of their mean size (0.08 eV without RPBE)"}, "reaction_energy_eV": {"rev-vdW-DF2": 0.06, "r²SCAN+rVV10": -0.04, "optB88-vdW": 0.16, "RPBE": 0.25, "range": "0.29 eV, 227% of their mean size (0.20 eV without RPBE)", "signs": "differ"}, "rates": {"about": "By transition-state theory, at kT/h over the highest in free energy of the top and the two sides, with no tunnelling, diffusion or count of equivalent paths. Where two fragments meet, a constant is per site, and is to be multiplied by both coverages. The adsorbate's atoms vibrate harmonically on a rigid slab, with imaginary modes and those under 50 cm⁻¹ raised to that, which understates the entropy of what is loosely bound.", "°C": [200, 300, 400], "forward": {"rev-vdW-DF2_zero_point_change_to_the_top_eV": -0.18, "rev-vdW-DF2_prefactor_over_the_top_at_300_°C_per_s": "4.8e+12", "log10_rate_constant_per_s": {"rev-vdW-DF2": [-4.1, -1.1, 1.0], "r²SCAN+rVV10": [-4.3, -1.2, 0.9], "optB88-vdW": [-4.9, -1.8, 0.4], "RPBE": [-6.7, -3.3, -0.8], "range": [2.6, 2.2, 1.8], "range_without_RPBE": [0.8, 0.7, 0.6]}}, "backward": {"rev-vdW-DF2_zero_point_change_to_the_top_eV": -0.15, "rev-vdW-DF2_prefactor_over_the_top_at_300_°C_per_s": "4.5e+12", "log10_rate_constant_per_s": {"rev-vdW-DF2": [-3.8, -0.9, 1.2], "r²SCAN+rVV10": [-5.0, -1.9, 0.3], "optB88-vdW": [-3.6, -0.7, 1.3], "RPBE": [-4.4, -1.4, 0.7], "range": [1.4, 1.2, 1.0], "range_without_RPBE": [1.4, 1.2, 1.0]}}}, "in_rev-vdW-DF2": {"apart": {"CH2C(O)CHC(C)O*": "C to 3 Rh; C to 1 Rh (×3); O to 1 Rh (×2)", "O*": "O to 2 Rh", "CHC(O)CHC(C)O*": "C to 3 Rh; C to 1 Rh (×2); O to 1 Rh (×2); C to 2 Rh", "OH*": "O to 2 Rh"}, "along_the_path": {"before": {"eV_against_the_top_on_the_structures_mesh": -1.29, "parting_C7–H9_Å": 1.1, "forming_H9–O11_Å": 3.35, "bonded": "C to 3 Rh; C to 1 Rh (×3); O to 1 Rh (×2); O to 3 Rh"}, "top": {"eV_against_the_top_on_the_structures_mesh": 0.0, "parting_C7–H9_Å": 1.48, "forming_H9–O11_Å": 1.18, "bonded": "C to 3 Rh; C to 1 Rh (×3); O to 1 Rh (×2); O to 2 Rh"}, "after": {"eV_against_the_top_on_the_structures_mesh": -1.01, "parting_C7–H9_Å": 2.72, "forming_H9–O11_Å": 0.98, "bonded": "C to 3 Rh; C to 1 Rh (×2); O to 1 Rh (×2); C to 2 Rh; O to 2 Rh"}}, "at_the_top": {"bonds_to_the_slab_Å": {"C1–Rh(s)": [1.98, 2.0, 2.01], "C2–Rh(s)": [2.33], "O3–Rh(s)": [2.06], "C4–Rh(s)": [2.15], "C7–Rh(s)": [2.0], "O10–Rh(s)": [2.12], "O11–Rh(s)": [2.0, 2.04]}, "own_bonds_Å": {"C1–C2": 1.47, "C2–O3": 1.32, "C2–C4": 1.46, "C4–C6": 1.49, "C6–C7": 1.47, "C6–O10": 1.27, "H9–O11": 1.18}, "bader_charge_e": -1.65, "bader_charges_e": {"C1": -0.32, "C2": 0.65, "O3": -0.99, "C4": -0.11, "C6": 0.82, "C7": -0.33, "O10": -1.09, "O11": -0.85}, "work_function_eV": {"clean": 5.15, "with_it": 5.16}, "d_band_centre_of_the_bonded_atoms_when_clean_eV": -1.75, "largest_move_of_a_slab_atom_Å": 0.14, "wavenumbers_cm-1": "1382i 124 153 201 238 266 302 323 339 372 405 425 471 486 502 568 595 609 655 665 770 891 937 968 1091 1153 1187 1203 1268 1300 1370 2904 3030", "structure_Å": "C1 0.00 0.00 0.05; C2 -0.68 -0.58 1.23; O3 -0.19 -1.70 1.73; C4 -1.91 -0.01 1.75; H5 -2.35 -0.51 2.63; C6 -2.38 1.38 1.49; C7 -3.83 1.57 1.48; H8 -4.35 1.20 2.39; H9 -4.58 2.79 1.09; O10 -1.54 2.30 1.23; O11 -5.47 3.48 0.73; Rh(s) -1.22 0.55 -1.44; Rh(s) 0.89 -1.17 -1.31; Rh(s) 1.24 1.40 -0.60; Rh(s) -2.62 -1.14 0.07; Rh(s) -0.51 -2.93 0.11; Rh(s) -4.67 0.50 0.02; Rh(s) -0.91 3.09 -0.63; Rh(s) -5.33 3.99 -1.24; Rh(s) -6.83 2.20 0.03"}}, "run_times": ["a search for a fragment's poses with the learned potential PET-MAD (82 atoms): 904 s on 16 vCPUs (Intel Xeon).", "a search for a step's saddles with the learned potential PET-MAD (83 atoms): 922 s on 16 vCPUs (Intel Xeon).", "rev-vdW-DF2 search for a saddle and its ends in our DFT code, with the learned potential PET-MAD choosing the steps, 2 runs (83 atoms): 1,014 to 1,279 s each on 16 vCPUs (AMD EPYC, Intel Xeon).", "rev-vdW-DF2 relaxation of a slab in our DFT code (72 atoms): 34 s on 16 vCPUs (AMD EPYC).", "rev-vdW-DF2 single point on a slab in our DFT code, with a search for lower electronic states, 3 runs (72 to 83 atoms): 25 to 392 s each on 16 vCPUs (AMD EPYC).", "r²SCAN+rVV10 single point on a slab in our DFT code, with a search for lower electronic states, 2 runs (72 to 83 atoms): 122 to 597 s each on 16 vCPUs (AMD EPYC, Intel Xeon).", "optB88-vdW single point on a slab in our DFT code, with a search for lower electronic states, 2 runs (72 to 83 atoms): 38 to 72 s each on 16 vCPUs (AMD EPYC).", "RPBE single point on a slab in our DFT code, with a search for lower electronic states, 2 runs (72 to 83 atoms): 29 to 43 s each on 16 vCPUs (AMD EPYC).", "searches for saddles and their ends with a learned potential, and not DFT (83 atoms): 20 s on one shared H100.", "rev-vdW-DF2 force constants of an adsorbate by finite differences in our DFT code, 2 runs (83 atoms): 697 to 2,095 s each on 16 vCPUs (Intel Xeon)."]}